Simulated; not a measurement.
{"formula": "Pa2TeS", "space_group": "R-3m", "property": "relaxed structure and formation energy", "method": {"name": "r²SCAN", "program": "dft", "known_error": "On compounds of Pa to Cm in our tests, with or without rVV10, it missed over 50 measured formation enthalpies by 0.07 to 0.08 eV per atom and 147 volumes by 2.2% on average. Its competing phases and elements may have used any of our builds. Put on one zero, their energies agreed within 0.13 meV per atom in nine of ten, but about one magnetic run in fifty ended in another state."}, "notes": ["A learned potential took the relaxation's first steps, and DFT finished it. No distortion of lower symmetry was looked for, except any that an order of spins or orbitals brings, so the crystal may be unstable against one.", "The values with spin–orbit coupling rest on a further run, with no atom moved and the spins started along c. All the others leave it out. With Pa to Cm we haven't tested the coupling's effect on the formation energy against measurement, and it can differ much between functionals and between programs.", "The hull is built from a list of measured and predicted phases of these elements, in the same method. Most of those were relaxed by a learned potential and then loosely by DFT, which in a few left the potential's cell as it was.", "In our tests the cohesive energies of Th to Cm missed by up to 1 eV per atom.", "The states at the Fermi level are averaged over about 0.1 eV.", "Our list of phases has no other structure of this formula, so none was compared.", "Few compounds of Pa have been made, so a missing competing phase is likelier than usual.", "A partly filled 5f shell has several states in r²SCAN, and a calculation can end in one that is up to 0.1 eV per atom above the lowest, with another gap and another ranking of the magnetic orders. In our tests, r²SCAN's volumes for metals with moments on uranium, plutonium or americium ran from 6% too small to 15% too large.", "Protactinium has no stable isotope, so this crystal is radioactive.", "DFT can miss strong correlation in the 5f bands of protactinium, so the real states at the Fermi level may be quite different."], "caution": "Some of these results are doubtful; see the notes after them.", "values": {"formation_energy_eV_per_atom": -1.254, "energy_above_hull_meV_per_atom": 38, "cohesive_energy_eV_per_atom": 5.75, "band_gap_eV": 0.0, "states_at_fermi_level_per_eV_per_atom": 1.23, "unenhanced_sommerfeld_coefficient_mJ_per_K2_per_mol_of_atoms": 2.89, "density_g_per_cm3": 10.41, "volume_Å3_per_atom": 24.79, "magnetic_order": "ferromagnetic", "kind_of_order_is_decided_in_this_method": false, "net_moment_μB_per_formula_unit": 1.0, "formation_energy_with_spin_orbit_eV_per_atom": -1.275, "band_gap_with_spin_orbit_eV": 0.0, "dimensions_of_bonding": 3, "is_polar": false, "nearest_neighbours_Å": {"Pa–S": 2.72, "Pa–Te": 3.15}, "neighbours": {"Pa": "3 S at 2.72 Å, 3 Te at 3.15 Å and 3 Pa at 3.60 Å [PaS₃Te₃ octahedron, angles 80 to 97°]", "Te": "6 Pa at 3.15 Å", "S": "6 Pa at 2.72 Å"}, "lowest_mixture_of_other_formulas": [{"formula": "PaS", "space_group": "Fm-3m", "share_of_atoms": 0.5, "formation_energy_eV_per_atom": -1.733, "structure_is_by_analogy": true}, {"formula": "Pa2Te3", "space_group": "Pnma", "share_of_atoms": 0.395, "formation_energy_eV_per_atom": -1.015, "structure_is_by_analogy": true}, {"formula": "Pa7Te", "space_group": "Fm-3m", "share_of_atoms": 0.105, "formation_energy_eV_per_atom": -0.237, "structure_is_from": "Alexandria"}], "energy_above_that_mixture_meV_per_atom": 38}, "structure": {"cell": {"a": 4.064, "c": 20.796}, "sites": [["Pa", "6c", 0, 0, 0.2324], ["Te", "3a", 0, 0, 0], ["S", "3b", 0, 0, 0.5]], "relaxed_in": "r²SCAN", "before_relaxation": {"source": "a calculated one from the Alexandria database", "space_group": "R-3m", "cell": {"a": 4.041, "c": 20.954}, "sites": [["Pa", "6c", 0, 0, 0.2333], ["Te", "3a", 0, 0, 0], ["S", "3b", 0, 0, 0.5]]}}, "notes_on_the_results": {"notes": ["Through its 3 Te and 3 S, Pa shares edges with 12 Pa, and corners with 6 Pa (Pa–S/Te–Pa 180°).", "The formation energy is relative to tetragonal Pa, trigonal Te and orthorhombic S₈.", "The moments on protactinium are the spins alone, without the orbital moment, which opposes the spin and is usually as large or larger. The real moments on protactinium, and their order, may be quite different, and in many such metals they vanish.", "The magnetic order is undecided, since the lowest states are too close to rank with confidence. DFT often gives a metal weak moments that the real one lacks, so this one's may not be real.", "Its states at the Fermi level have no value with spin–orbit coupling, since the ground state and the further runs with it and without it don't all have the same net moment, which may or may not be the coupling's doing.", "The moments vanish in a run with spin–orbit coupling, so the magnetic order that is given may exist only without it."]}, "run_times": {"relaxation_and_ground_state": ["The learned potential PET-MAD, first guess at the structure, which DFT may not use (4 atoms): 11 s on 4 vCPUs (Intel Xeon).", "r²SCAN single point, 10 runs: from 7 s (4 atoms, 392 k-points, light settings) to 20 s (8 atoms, 196 k-points, spin-polarised, light settings) on 4 vCPUs, summing to 2.1 min.", "r²SCAN single point, 5 runs (8 atoms, spin-polarised): from 8 s to 30 s (both of those: 196 k-points, light settings) on 16 vCPUs (Intel Xeon), summing to 81 s.", "r²SCAN relaxation (4 atoms, 400 k-points, 5 steps): 34 s on 4 vCPUs (Intel Xeon).", "r²SCAN relaxation, 6 runs (4 atoms): from 11 s (2,048 k-points, 4 steps) to 51 s (2,048 k-points, spin-polarised, 4 steps) on 16 vCPUs (Intel Xeon), summing to 2.5 min.", "r²SCAN single point, 3 runs (4 atoms, spin-polarised, light settings): from 76 s (108 k-points) to 2.9 min (392 k-points) on 4 vCPUs (Intel Xeon), summing to 5.9 min.", "r²SCAN single point with band energies (4 atoms, 2,048 k-points, bands at 213 k-points, spin-polarised): 25 s on 16 vCPUs (Intel Xeon).", "r²SCAN single point with density of states (4 atoms, 1,372 k-points, spin-polarised): 14 s on 16 vCPUs (Intel Xeon).", "r²SCAN+SOC single point with density of states, 2 runs (4 atoms, 1,372 k-points): 45 to 56 s each on 16 vCPUs (Intel Xeon).", "r²SCAN+SOC single point with density of states (4 atoms, 1,372 k-points): 9.0 min on 16 vCPUs (Intel Xeon).", "Together these used 4.6 vCPU-hours."]}}